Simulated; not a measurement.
{"formula": "MnRh2O4", "space_group": "Fd-3m", "property": "surface energy and band edges", "of": {"face": "(3 1 1)", "terminations": ["2 O (out of 3 O), with O at 0.23 Å beneath it as cut", "O (out of 3 O), with Rh at 0.55 Å, 3 O at 1.12 Å and O at 1.37 Å beneath it as cut"]}, "method": {"name": "r²SCAN+U (U = 1.7 eV on Mn) on a slab, with HSE06 for the band edges that are marked so", "program": "dft"}, "notes": ["The cut shares one plane's atoms unevenly between the two sides, and a face that ends in a whole plane can have very different values.", "The cut breaks 12.9 Rh–O (2.05 Å) and 4.9 Mn–O (2.06 Å) bonds per nm², for the two new faces together.", "The slab's two sides differ, so its energy and stress are their means, and any pair of numbers is in the order of the terminations.", "With a U, the d or f electrons at a face may have several states, and no other was sought.", "The slab is bare and stoichiometric. A learned potential (PET-OMat) chose its cut and starting positions, from which r²SCAN+U relaxed it, with its middle held.", "The remaining notes are on the crystal's structure and ground state.", "In our tests on oxides, the gap in r²SCAN with a U missed measured ones by 0.5 eV on average, and was about as often too wide as too narrow.", "r²SCAN+U can choose the wrong magnetic order, or give one to a crystal that really has none."], "caution": "Some of these results are doubtful; see the notes after them.", "structure": {"origin_choice": 2, "cell": {"a": 8.634}, "sites": [["Mn", "8a", 0.125, 0.125, 0.125], ["Rh", "16d", 0.5, 0.5, 0.5], ["O", "32e", 0.2627, 0.2627, 0.2627]], "relaxed_in": "r²SCAN+U (U = 1.7 eV on Mn)", "starting_structure": "a calculated one from the Materials Project", "slab": {"atoms": 84, "thickness_A": 15.6, "surface_cell": {"a": 6.11, "b": 10.57, "gamma": 106.8}}}, "values": {"mean_surface_energy_J_per_m2": null, "ionisation_energy_eV": null, "electron_affinity_eV": null}, "ground_state": {"method": "r²SCAN+U", "program": "dft", "energy_above_hull_meV_per_atom": 0, "magnetic_order": "antiferromagnetic"}, "notes_on_the_results": {"notes": ["The slab, or the cell that it's set against, may not have kept the crystal's state of spins and orbitals, since the slab has under a quarter of that cell's gap. So its figures are unreliable, and none is given as a value."], "on_the_method": {"known_error": "None applies, since it gives no value."}}, "run_times": {"this_property": ["The learned potential PET-OMat, first guess at the structure, which DFT may not use (14 atoms): 7 s on 4 vCPUs (Intel Xeon).", "The learned potential PET-OMat, screening and relaxations of candidate slabs, 4 runs: from 57 s (at most 96 atoms, 1 face) to 8.1 min (at most 96 atoms, 7 faces) on 16 vCPUs, summing to 15 min.", "r²SCAN+U single point, 30 runs (spin-polarised): from 21 s (42 atoms, 16 k-points, cell with vacuum) to 36 min (140 atoms, 45 k-points, cell with vacuum) on 16 vCPUs (AMD EPYC), summing to 3.0 h.", "r²SCAN+U single point, 7 runs (spin-polarised): from 25 s (14 atoms, 80 k-points) to 6.4 min (42 atoms, 81 k-points, cell with vacuum) on 4 vCPUs, summing to 13 min.", "r²SCAN+U single point, 2 runs (spin-polarised): 15 s (84 atoms, 54 k-points, cell with vacuum) and 16 s (28 atoms, 702 k-points) on one H100 GPU.", "r²SCAN+U single point (140 atoms, 54 k-points, spin-polarised, cell with vacuum): 9.5 min on 32 vCPUs (AMD EPYC).", "r²SCAN+U relaxation in a fixed cell, 14 runs (spin-polarised, cell with vacuum): from 91 s (70 atoms, 36 k-points, 4 steps) to 16 min (84 atoms, 24 k-points, 8 steps) on 16 vCPUs, summing to 76 min.", "r²SCAN+U relaxation in a fixed cell (42 atoms, 36 k-points, spin-polarised, cell with vacuum, 4 steps): 6 s on one H100 GPU.", "r²SCAN+U relaxation in a fixed cell (140 atoms, 24 k-points, spin-polarised, cell with vacuum, 3 steps): 7.4 min on 32 vCPUs (AMD EPYC).", "HSE06 single point (14 atoms, 4×4×4 k-mesh, spin-polarised): 19 s on 16 vCPUs (AMD EPYC).", "r²SCAN+U single point with band energies (14 atoms, 4×4×4 k-mesh, bands at 1 k-point, spin-polarised): 12 s on 4 vCPUs (AMD EPYC).", "r²SCAN+U single point with band energies, 2 runs (140 atoms, spin-polarised, cell with vacuum): 12 min (15 k-points, bands at 14 k-points) and 17 min (16 k-points, bands at 20 k-points) on 16 vCPUs (AMD EPYC).", "HSE06 single point, 5 runs (spin-polarised, cell with vacuum): from 6.9 min (84 atoms, 4 k-points) to 16 min (42 atoms, 16 k-points) on 16 vCPUs (AMD EPYC), summing to 61 min.", "HSE06 single point (84 atoms, 8 k-points, spin-polarised, cell with vacuum): 12 min on 32 vCPUs (AMD EPYC).", "Together these used 112 vCPU-hours and 37 s of an H100.", "These runs were for 7 cuts of its faces together."]}}